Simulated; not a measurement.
{"formula": "Na2LaAcS4", "space_group": "P2/m", "property": "band gap", "method": {"name": "HSE06, without phonons or spin–orbit coupling, but for the values that name the coupling", "program": "dft", "known_error": "In our tests on 150 semiconductors to which it gave 1 to 4 eV, HSE06 missed the measured gap by 0.3 eV on average, and was up to about 1 eV too narrow in ionic ones."}, "notes": ["HSE06's band edges were sought on its k-mesh, at points where the ground state's bands lie at or near their edges, and where its own levels pointed to a narrower gap. So a place that symmetry doesn't fix is usually taken from those bands, and is only rough.", "The change that spin–orbit coupling makes to the gap is from HSE06 made self-consistent with it.", "Coordinates of k are in the reciprocal axes of the conventional cell."], "values": {"band_gap_eV": 3.42, "gap_type": "indirect", "valence_top_at": "near k = (0.06, 0.15, −0.06)", "conduction_bottom_at": "zone-boundary point k = (0.5, 0.5, −0.5)", "least_direct_gap_eV": 3.48, "least_direct_gap_at": "Γ", "band_gap_with_spin_orbit_eV": 3.41, "least_direct_gap_with_spin_orbit_eV": 3.46}, "structure": {"cell": {"a": 7.019, "b": 4.277, "c": 7.413, "beta": 110.63}, "sites": [["Na", "1a", 0, 0, 0], ["Na", "1f", 0, 0.5, 0.5], ["La", "1e", 0.5, 0.5, 0], ["Ac", "1g", 0.5, 0, 0.5], ["S", "2m", 0.2595, 0, 0.7595], ["S", "2n", 0.2558, 0.5, 0.2449]], "relaxed_in": "r²SCAN+rVV10", "starting_structure": "a calculated one from the Alexandria database"}, "ground_state": {"method": "r²SCAN+rVV10", "program": "dft", "energy_above_hull_meV_per_atom": 7, "band_gap_eV": 2.91, "band_gap_with_spin_orbit_eV": 2.87, "magnetic_order": "none"}, "run_times": {"this_property": ["HSE06 single point with band energies, 3 runs (8 atoms): from 6 s (16 k-points, bands at 1 k-point) to 42 s (48 k-points, bands at 7 k-points) on 16 vCPUs, summing to 59 s.", "HSE06+SOC single point with band energies (8 atoms, 16 k-points, bands at 1 k-point): 2.7 min on 32 vCPUs (Intel Xeon).", "Together these used 1.7 vCPU-hours."]}}